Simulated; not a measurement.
{"formula": "SrCaZn2Ge2", "space_group": "P-3m1", "property": "plasma frequency and Fermi velocity", "method": {"name": "r²SCAN", "program": "The DFT code and BoltzTraP2 26.3.1", "known_error": "In our tests on 28 metals, its plasma frequencies missed the measured ones by 13% in the median and were mostly too high, most of all in the magnets Fe and FeSn, at 1.7 and 2.6 times the measured."}, "notes": ["BoltzTraP2 interpolated the bands from 1253 irreducible k-points. The sums over the Fermi surface are at 300 K, without spin–orbit coupling. The plasma frequency is Drude's, unscreened. All electrons are taken to have one mean free path λ, which isn't calculated. Correlations that make electrons heavier are left out."], "caution": "Some of these results are doubtful; see the notes after them.", "structure": {"cell": {"a": 4.299, "c": 8.615}, "sites": [["Sr", "1a", 0, 0, 0], ["Ca", "1b", 0, 0, 0.5], ["Zn", "2d", "1/3", "2/3", 0.2672], ["Ge", "2d", "1/3", "2/3", 0.7391]], "relaxed_in": "r²SCAN", "starting_structure": "a calculated one from the Open Quantum Materials Database"}, "values": {"plasma_frequency_eV": 1.22, "rms_fermi_velocity_1e5_m_per_s": 3.33, "resistivity_times_mean_free_path_1e-16_ohm_m2": 137, "lowest_plasma_frequency_eV": 0.82, "highest_plasma_frequency_eV": 1.38, "resistivity_times_mean_free_path_along_best_axis_1e-16_ohm_m2": 121, "resistivity_times_mean_free_path_along_worst_axis_1e-16_ohm_m2": 185}, "ground_state": {"method": "r²SCAN", "program": "dft", "energy_above_hull_meV_per_atom": 0, "magnetic_order": "none"}, "notes_on_the_results": {"notes": ["The plasma frequency is 1.38 eV in the ab plane and 0.82 along c, with a root mean square of 1.22. On their own k-mesh, these sums have 0.12 states per eV and atom at the Fermi level.", "The resistivity times λ is 121 × 10⁻¹⁶ Ω m² in the ab plane and 185 along c, with a harmonic mean of 137.", "In this method it has few carriers, whose number rests on a slight overlap of the bands, so these figures are only rough."]}, "run_times": {"this_property": ["r²SCAN single point with band energies, 2 runs (6 atoms, 405 k-points): 12 s (bands at 69 k-points) and 14 s (bands at 192 k-points) on 4 vCPUs (AMD EPYC).", "r²SCAN single point with band energies, 5 runs (6 atoms, 405 k-points): from 8 s (bands at 320 k-points) to 17 s (bands at 1,253 k-points) on 16 vCPUs (AMD EPYC), summing to 52 s.", "BoltzTraP2, band interpolation and Boltzmann transport, 4 runs (6 atoms, 6 bands): from 4 s (69 irreducible k-points) to 11 s (1,253 irreducible k-points) on 4 vCPUs (AMD EPYC), summing to 23 s.", "Together these used 17 vCPU-minutes."]}}